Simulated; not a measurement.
{"material": "amorphous SiO₂/largely crystalline HfO₂ with an oxide layer of 75% P and 25% Nd", "family": "dipole layers between amorphous silica and largely crystalline hafnia", "design": {"dopant": "P", "codopant": "Nd", "share": 25}, "added_cations_1e14_per_cm2": {"Nd": 1.81, "P": 5.44}, "method": "Learned potentials made this structure. NEP89 quenched the two films, and PET-MAD relaxed them, and then, with every mass set to 25 u, melted the middle of the stack at 5000 K, held it at 3200 K for 4.5 ps, cooled it to 1400 K in 9 ps and then to 100 K, and relaxed it. r²SCAN in our DFT code at 500 eV (PAW, Γ point, dipole correction) then relaxed it for up to 12 steps, towards 0.12 eV/Å. Atoms tagged 0 stayed where the potentials put them, and those tagged 2 moved as one body. The undoped stacks' and crystalline oxides' values were calculated beforehand in our DFT code, with the same PAW files. A threshold shift is the vacuum step of a blank, which is the same stack with a layer of HfO₂, less this stack's. The learned potential is poor for open 4f shells, so it melted La in place of Nd, and only the DFT relaxation tells the two apart. There Nd is trivalent, with its 4f electrons held in the core, so their levels are left out of the gap. In trials with P alone, no chain of bonds joined the silica to the hafnia in 3 of 16 cells. The shift of such a cell is that of two separate faces with the oxide between them, and not of a bonded gate stack.", "check_against_measurements": "This method missed its check: for six elements, differences between mean shifts were 0.32 V off, where 0.25 was allowed and predicting no change gives 0.44. That supports a large change's direction, and not its size. The other quantities are unchecked. No measured shift was compared for Nd. No measured shift was compared for P.", "limits": "There is no silicon channel, gate metal or fixed charge, and the layer was put at the interface by hand. The potentials have no explicit long-range electrostatics. PET-MAD's energies favour large dipoles more than r²SCAN's do, so it probably exaggerates differences between layers. The slab's free faces can set its gap. The melt's height is fixed by an assumed volume for each oxide, which the added thickness mostly repeats.", "note": "This is one small glass. Its step scatters from glass to glass by 0.6 to 1.2 V, depending on the layer, so only the mean of many is a prediction. A state's shares are as our DFT code divides it among the atoms, and another division would give other shares.", "caution": "Some of these results are doubtful; see the notes after them.", "zero_of_the_shifts": "The blank only adds HfO₂ to HfO₂, which should shift nothing, yet its vacuum step lies 0.26 ± 0.05 V from that of the stack with no layer, for an unknown cause. So the zero of these shifts is unsure by about that much, and those from the blank were mostly more negative than the measured ones.", "threshold_shift_of_all_cells_V": {"mean": -0.706, "standard_error": 0.099, "cells": 126, "mean_from_the_stack_with_no_layer": -0.432}, "r2SCAN": {"vacuum_step_hafnia_less_silica_eV": -0.137, "slab_gap_eV": 4.143, "highest_filled_state_shares": {"Si": 0.0, "O": 0.96, "Hf": 0.04, "Nd": 0.0, "P": 0.0}, "lowest_empty_state_shares": {"Si": 0.03, "O": 0.46, "Hf": 0.47, "Nd": 0.01, "P": 0.02}, "threshold_shift_V": -1.946, "largest_force_left_eV_per_angstrom": 0.087, "dopants": {"Nd": {"effective_coordination_number": 4.92, "oxygen_bond_angstrom": 2.327, "share_of_its_oxygens_on_Si": 0.33, "share_of_its_oxygens_on_Hf": 0.33}, "P": {"effective_coordination_number": 3.9, "oxygen_bond_angstrom": 1.535, "share_of_its_oxygens_on_Si": 0.25, "share_of_its_oxygens_on_Hf": 0.5}}, "Si_O_Si_bridges": 44, "oxygens_on_one_Si": 8, "O_O_bonds": 0}, "structure_from_the_learned_potentials": {"cell_angstrom": [10.5, 10.5, 30.0], "elements": "Si Si Si O O Si O Si O O O O O Si O Si O Si O O O Si O O Si O O O O O Si Si Si O Si Si O Si O O O O Si O Si O O O O O Si Si O O O Si Si O O O Si O O Si O O O O O O O O Hf O O O Hf O O O O O O O O O O O Hf Hf O O O O Hf O Hf Hf Hf Hf Hf O O O O Hf O Hf O Hf Hf O O O O Hf O O Hf O Hf Hf Hf O O Hf Hf O Hf Hf O O O O Hf O O O O O O O O O O O O O O Nd O O O P O P O O O P O P Nd O P P O O O O", "tags": "10000010011110101010001000001111110011000001101000111111111011110110100012221221221222211111122111212121121212221121112221122111221221211122122111111111111111111111111111", "positions_angstrom": [[4.683, 7.034, 11.634], [4.351, 6.326, 8.76], [2.448, 8.462, 7.911], [2.838, 4.144, 6.071], [7.627, 9.33, 5.213], [5.653, 1.527, 7.66], [5.04, 0.81, 8.957], [7.677, 0.293, 5.908], [6.146, 0.677, 6.341], [0.381, 5.044, 12.611], [8.663, 7.444, 12.406], [4.01, 6.324, 10.328], [3.721, 1.422, 13.38], [7.079, 5.138, 6.013], [7.219, 9.562, 10.431], [1.261, 4.443, 6.321], [2.101, 4.262, 10.156], [0.442, 7.311, 6.262], [3.344, 0.215, 10.879], [1.574, 8.473, 6.528], [0.241, 3.421, 5.52], [9.214, 2.897, 5.836], [8.291, 4.883, 11.975], [8.537, 1.519, 5.177], [8.112, 7.9, 5.843], [5.745, 7.101, 8.602], [7.882, 7.853, 7.464], [10.353, 6.924, 7.712], [10.031, 3.907, 10.275], [9.279, 9.957, 11.937], [0.098, 7.608, 9.171], [8.793, 9.958, 10.361], [7.767, 6.346, 11.544], [0.407, 6.27, 10.016], [7.291, 6.694, 8.453], [4.309, 4.074, 6.749], [8.391, 9.294, 14.443], [9.228, 8.794, 13.072], [3.362, 9.729, 8.259], [4.557, 2.524, 7.062], [8.149, 4.062, 5.452], [8.451, 0.153, 7.325], [8.473, 1.536, 8.194], [9.531, 8.702, 9.671], [3.494, 0.462, 9.262], [7.405, 5.312, 7.605], [1.457, 8.47, 9.177], [3.285, 7.091, 7.825], [7.002, 2.208, 8.264], [9.685, 7.836, 5.409], [6.048, 9.664, 11.522], [9.749, 4.177, 11.889], [7.966, 6.536, 9.922], [3.731, 6.791, 12.873], [9.755, 2.681, 12.632], [0.67, 1.954, 12.782], [2.472, 2.736, 10.371], [8.986, 0.912, 9.648], [6.49, 9.249, 13.041], [4.376, 4.826, 8.184], [4.185, 1.283, 11.8], [6.208, 6.475, 11.889], [1.418, 2.007, 11.374], [0.691, 4.749, 9.503], [0.984, 4.418, 7.94], [3.922, 2.73, 11.135], [2.546, 1.782, 9.042], [9.368, 2.627, 7.434], [0.262, 8.609, 13.726], [7.318, 6.586, 5.279], [1.026, 5.926, 5.683], [5.529, 4.662, 5.824], [1.264, 9.758, 20.718], [3.807, 6.38, 23.001], [6.294, 1.133, 24.76], [3.807, 9.879, 23.002], [6.494, 2.811, 20.654], [6.337, 6.38, 22.803], [1.09, 6.376, 22.824], [2.646, 4.125, 20.584], [6.294, 4.631, 24.757], [3.495, 1.126, 24.821], [5.148, 1.18, 20.966], [8.734, 8.127, 24.823], [1.049, 4.626, 24.78], [6.294, 8.136, 24.753], [9.064, 2.873, 23.008], [7.664, 1.16, 20.995], [6.597, 9.881, 20.628], [4.268, 7.827, 19.43], [5.238, 8.002, 21.175], [0.153, 4.585, 21.242], [4.913, 9.75, 19.285], [6.336, 9.887, 22.799], [2.346, 6.377, 24.403], [9.769, 5.118, 17.278], [0.567, 6.402, 20.507], [4.198, 0.068, 16.214], [10.182, 1.124, 23.303], [9.006, 1.201, 19.401], [7.587, 9.878, 24.388], [2.864, 10.206, 17.621], [1.091, 9.878, 22.822], [7.84, 10.069, 18.973], [5.064, 4.529, 21.207], [2.346, 2.875, 24.403], [10.434, 7.554, 17.071], [10.179, 4.624, 23.306], [0.007, 8.183, 21.221], [7.587, 6.377, 24.39], [2.346, 9.877, 24.404], [9.064, 9.876, 23.006], [2.035, 2.14, 18.621], [2.476, 0.872, 20.693], [6.339, 2.876, 22.8], [1.089, 2.758, 20.589], [6.842, 5.3, 17.812], [7.88, 8.468, 21.242], [7.587, 2.874, 24.389], [3.494, 8.127, 24.82], [4.925, 4.629, 23.284], [8.577, 4.469, 18.813], [7.351, 6.676, 20.944], [1.091, 2.871, 22.821], [3.81, 2.878, 23.004], [1.06, 0.844, 17.471], [3.913, 1.109, 19.21], [4.647, 3.187, 19.322], [4.924, 8.131, 23.282], [4.927, 1.129, 23.283], [7.215, 1.034, 14.071], [1.05, 8.128, 24.78], [8.733, 4.624, 24.821], [2.414, 8.169, 20.132], [10.18, 8.127, 23.305], [7.563, 2.66, 18.913], [10.387, 1.096, 21.098], [0.346, 10.198, 18.952], [1.051, 1.129, 24.78], [8.737, 1.124, 24.822], [10.052, 3.048, 19.32], [9.064, 6.376, 23.011], [3.493, 4.628, 24.818], [6.023, 9.752, 15.438], [9.149, 6.29, 19.809], [0.802, 0.458, 13.393], [2.865, 1.606, 15.629], [4.963, 1.25, 17.416], [2.583, 9.457, 14.512], [2.122, 5.647, 13.904], [1.607, 2.82, 13.857], [5.67, 0.728, 11.721], [6.523, 7.303, 19.185], [1.134, 9.782, 14.39], [7.572, 4.564, 20.658], [3.057, 2.466, 14.373], [1.17, 6.025, 18.615], [4.957, 7.208, 17.434], [4.026, 5.734, 19.333], [6.967, 10.11, 14.276], [1.4, 5.779, 16.094], [4.032, 4.422, 20.056], [8.89, 9.22, 17.072], [9.599, 1.144, 17.377], [0.443, 6.123, 17.235], [6.422, 6.775, 17.679], [7.372, 7.519, 16.775], [3.751, 3.77, 14.472], [4.896, 8.608, 11.186], [0.511, 10.162, 15.725]]}, "structure_after_r2SCAN": {"cell_angstrom": [10.5, 10.5, 30.0], "elements": "Si Si Si O O Si O Si O O O O O Si O Si O Si O O O Si O O Si O O O O O Si Si Si O Si Si O Si O O O O Si O Si O O O O O Si Si O O O Si Si O O O Si O O Si O O O O O O O O Hf O O O Hf O O O O O O O O O O O Hf Hf O O O O Hf O Hf Hf Hf Hf Hf O O O O Hf O Hf O Hf Hf O O O O Hf O O Hf O Hf Hf Hf O O Hf Hf O Hf Hf O O O O Hf O O O O O O O O O O O O O O Nd O O O P O P O O O P O P Nd O P P O O O O", "tags": "10000010011110101010001000001111110011000001101000111111111011110110100012221221221222211111122111212121121212221121112221122111221221211122122111111111111111111111111111", "positions_angstrom": [[4.685, 6.97, 11.635], [4.351, 6.326, 8.76], [2.448, 8.462, 7.911], [2.838, 4.144, 6.071], [7.627, 9.33, 5.213], [5.653, 1.527, 7.66], [5.057, 0.799, 8.956], [7.677, 0.293, 5.908], [6.146, 0.677, 6.341], [0.416, 4.912, 12.558], [8.691, 7.332, 12.323], [3.991, 6.295, 10.317], [3.746, 1.255, 13.42], [7.079, 5.138, 6.013], [7.195, 9.54, 10.317], [1.261, 4.443, 6.321], [2.094, 4.203, 10.173], [0.442, 7.311, 6.262], [3.356, 0.161, 10.873], [1.574, 8.473, 6.528], [0.241, 3.421, 5.52], [9.214, 2.897, 5.836], [8.285, 4.785, 11.937], [8.537, 1.519, 5.177], [8.112, 7.9, 5.843], [5.745, 7.101, 8.602], [7.882, 7.853, 7.464], [10.353, 6.924, 7.712], [10.021, 3.848, 10.239], [9.227, 9.893, 11.898], [0.108, 7.582, 9.18], [8.774, 9.93, 10.321], [7.767, 6.247, 11.507], [0.411, 6.235, 10.01], [7.291, 6.694, 8.453], [4.309, 4.074, 6.749], [8.446, 9.122, 14.412], [9.229, 8.682, 12.989], [3.362, 9.729, 8.259], [4.557, 2.524, 7.062], [8.149, 4.062, 5.452], [8.451, 0.153, 7.325], [8.473, 1.536, 8.194], [9.537, 8.686, 9.634], [3.515, 0.444, 9.27], [7.405, 5.312, 7.605], [1.469, 8.441, 9.183], [3.285, 7.091, 7.825], [7.002, 2.208, 8.264], [9.685, 7.836, 5.409], [6.07, 9.596, 11.465], [9.746, 4.084, 11.87], [7.988, 6.49, 9.893], [3.764, 6.69, 12.88], [9.722, 2.58, 12.596], [0.631, 1.844, 12.738], [2.452, 2.673, 10.397], [8.988, 0.898, 9.635], [6.651, 9.124, 12.907], [4.376, 4.826, 8.184], [4.193, 1.195, 11.835], [6.207, 6.387, 11.826], [1.363, 1.899, 11.318], [0.69, 4.708, 9.515], [0.984, 4.418, 7.94], [3.87, 2.662, 11.231], [2.581, 1.763, 9.045], [9.368, 2.627, 7.434], [0.302, 8.47, 13.507], [7.318, 6.586, 5.279], [1.026, 5.926, 5.683], [5.529, 4.662, 5.824], [1.432, 9.406, 20.481], [4.02, 6.039, 22.778], [6.508, 0.793, 24.538], [4.02, 9.539, 22.78], [6.687, 2.475, 20.436], [6.55, 6.04, 22.581], [1.303, 6.035, 22.602], [2.858, 3.786, 20.4], [6.507, 4.29, 24.535], [3.708, 0.785, 24.598], [5.348, 0.831, 20.726], [8.947, 7.787, 24.601], [1.262, 4.286, 24.558], [6.508, 7.796, 24.531], [9.277, 2.532, 22.786], [7.852, 0.824, 20.793], [6.77, 9.525, 20.409], [4.452, 7.493, 19.196], [5.394, 7.718, 20.945], [0.361, 4.251, 21.02], [5.098, 9.419, 19.01], [6.549, 9.546, 22.577], [2.559, 6.036, 24.181], [9.99, 4.766, 17.06], [0.802, 6.066, 20.301], [4.197, -0.254, 15.979], [10.395, 0.784, 23.081], [9.178, 0.861, 19.217], [7.8, 9.537, 24.166], [2.945, 9.844, 17.412], [1.304, 9.537, 22.6], [8.021, 9.726, 18.773], [5.281, 4.201, 20.977], [2.559, 2.535, 24.181], [10.622, 7.228, 16.991], [10.392, 4.284, 23.084], [0.196, 7.832, 20.997], [7.8, 6.037, 24.168], [2.559, 9.536, 24.182], [9.277, 9.535, 22.784], [2.196, 1.824, 18.474], [2.691, 0.465, 20.463], [6.552, 2.535, 22.578], [1.275, 2.44, 20.38], [7.079, 4.995, 17.57], [8.065, 8.127, 21.029], [7.8, 2.533, 24.167], [3.707, 7.786, 24.597], [5.138, 4.289, 23.062], [8.769, 4.116, 18.587], [7.609, 6.32, 20.734], [1.304, 2.53, 22.599], [4.023, 2.538, 22.782], [1.201, 0.592, 17.284], [4.095, 0.766, 19.002], [4.829, 2.847, 19.104], [5.138, 7.79, 23.06], [5.14, 0.789, 23.061], [7.148, 0.823, 14.196], [1.263, 7.788, 24.558], [8.946, 4.283, 24.599], [2.579, 7.804, 19.888], [10.393, 7.787, 23.083], [7.729, 2.322, 18.692], [10.597, 0.761, 20.883], [0.466, 9.874, 18.738], [1.264, 0.788, 24.558], [8.95, 0.783, 24.6], [10.23, 2.708, 19.114], [9.277, 6.036, 22.789], [3.706, 4.288, 24.596], [5.974, 9.339, 15.271], [9.369, 5.933, 19.588], [0.757, 0.356, 13.356], [2.721, 1.353, 15.585], [4.984, 0.964, 17.116], [2.632, 9.336, 14.246], [2.248, 5.338, 13.797], [1.627, 2.692, 13.779], [5.68, 0.649, 11.731], [6.7, 6.938, 19.003], [1.166, 9.598, 14.221], [7.8, 4.203, 20.444], [3.017, 2.272, 14.401], [1.393, 5.62, 18.418], [5.173, 6.863, 17.211], [4.216, 5.395, 19.119], [6.985, 9.876, 14.257], [1.579, 5.539, 15.898], [4.231, 4.085, 19.841], [9.137, 8.903, 16.951], [9.748, 0.842, 17.178], [0.635, 5.8, 17.071], [6.64, 6.465, 17.478], [7.59, 7.263, 16.623], [3.74, 3.549, 14.566], [4.897, 8.548, 11.187], [0.589, 9.809, 15.6]]}, "notes_on_the_results": {"known_limit": "Where our DFT code holds a lanthanide's 4f shell in the core, it uses pslibrary's PAW files with an added f projector. That projector was set by agreement with VASP, so a repeat in VASP isn't wholly independent. "}, "run_times": ["melt and quench of 2 cells with the learned potential PET-MAD, 64 runs (170 atoms): 2,519 to 5,143 s each on 4 vCPUs (AMD EPYC, Intel Xeon).", "r²SCAN relaxation in our DFT code, 127 runs (170 atoms): 147 to 1,183 s each on 16 vCPUs (AMD EPYC, Intel Xeon).", "HSE06 single point in our DFT code, 4 runs (170 atoms): 701 to 963 s each on 16 vCPUs (Intel Xeon).", "r²SCAN relaxation in our DFT code (170 atoms): 905 s on 16 vCPUs (Intel Xeon)."]}